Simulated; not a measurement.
{"property": "hyperfine couplings of a paramagnetic defect, as ESR and ENDOR would see them", "host": "monoclinic HfO₂", "formula": "HfO2", "defect": "N on a site of O next to an interstitial F", "symbol": "N_O–F_i", "charge": -1, "spin_S": "1/2", "lies_on": "site 2 of O's 2 kinds (3 Hf at a mean 2.08 Å in the crystal)", "method": "Every coupling is calculated by DFT, and not measured, in the plane-wave PAW program VASP 6.6.1 (a patched build), with the tensors as in Szász, Hornos, Marsman and Gali (Phys. Rev. B 88, 075202). Each is under its method's name: the screened hybrid HSE06; DD-PBE0, an unscreened hybrid with a share of 1/ε∞ = 0.22 of exact exchange (with ε∞ from r²SCAN in our DFT code); the meta-GGA r²SCAN; or the GGA PBEsol. With less exact exchange a trapped carrier tends to spread further. The cell has 144 sites, on r²SCAN's lattice from our DFT code, with the Γ point alone, a cutoff of 400 eV and the PAW files F, Hf_sv, N and O. The starting structure and the spin came from an earlier search over sites, shapes and spins, in r²SCAN and HSE06 in our DFT code. HSE06 relaxed it at that spin, aiming at forces under 0.05 eV/Å. Each method was then made self-consistent at that one structure and spin, from HSE06's orbitals. The contact term includes VASP's perturbative term for the core's polarisation at F, N and O, which VASP finds with a GGA's potential in every method. It leaves out the frozen core's polarisation at Hf. No quadrupole coupling is given for Hf, as the field gradient there depends too much on the PAW file or on spin–orbit coupling. The calculation is scalar-relativistic, with no spin–orbit coupling, and so has no g shift and no orbital term. It has no vibrations either. Nuclear spins, moments and abundances are from EasySpin's table, after Stone (IAEA INDC(NDS)-0658 and 0650).", "lab_check": "For nuclei other than transition-metal guests' own, the method passed its check against 73 measured couplings of 45 centres: HSE06's median error in a coupling's size was 7%, with 65 within 30%. DD-PBE0's was 7%, r²SCAN's 10% and PBEsol's 19%. HSE06's median error in 16 measured quadrupole couplings' sizes was 8%, and 58 of 71 centres had the point group of their source's model. Signs weren't checked, and many of the measured values were read from abstracts or from others' tables. Another 8 measured centres have no finished calculation.", "known_error": "In tests in HSE06 on a few centres, the largest coupling of the atom with the most spin changed by up to 7% in a cell twice as large (5 centres, in SiC, AlN, Si₃N₄ and HfO₂), by up to 3% with a higher cutoff and finer grids (9 centres), and by under 1% when relaxed further (10). In the first two of those tests, weaker couplings changed by up to 11% and 6%. All of those were at the Γ point. For five more centres in smaller cells of InGaZnO₄, In₂O₃ and ZnO, three of them at a mean-value point, the higher cutoff and finer grids changed none by over 4%. In narrower gaps the spin reaches further, and the errors are larger: for Se⁺ in Si, in PBEsol, 512 sites on a mesh changed the nearest Si's coupling by about 20%, and a weaker one by over a factor of two. Each PAW file was tested on a few small radicals or free ions, against all-electron X2C in PySCF in the same functional, with the coupling's operator by our own code. Each isotope below has VASP's error in a for the worst test with s-like spin, and for the worst with pure p or d spin, whose a comes from polarisation alone, where there was such a test. Those errors are percentages of the all-electron HSE06 value, and a positive one lies on the side away from zero. With p or d spin, much of r²SCAN's and PBEsol's difference from HSE06 in a is this error in the core's treatment, so b and the atoms' spins compare the functionals more fairly. The field gradients weren't tested in that way. Quadrupole couplings of B, Zn, Ga, Ge and In may be somewhat off. Searching 61 defects again, with three times the random moves, found a lower state at 7 of their 183 stable charges (4%).", "definitions": "Couplings are for H = S·A·I, with the state's whole spin S, and include the sign of the isotope's magnetic moment. The isotropic part a is the contact term. The axial part b is half of the dipolar principal value of largest size, so an axial tensor has a + 2b along its axis and a − b across it. At g = 2, 28.0 MHz splits a line by 1 mT. Vzz is the electric field gradient's principal value of largest size, and η is |Vxx − Vyy|/|Vzz|. In the methods other than HSE06, b and Vzz are from the principal values whose axes lie nearest to HSE06's. An atom's spin is the net spin, in electrons, of all the space that is nearer to it than to any other atom, so a vacancy's is shared among its neighbours. The parts by angular momentum are those within its PAW sphere, which misses much of a diffuse orbital and can take in some of a neighbour's. Places are in Å from the defect's middle. They and the axes are in the Cartesian frame of the primitive cell below. A small v is a vacancy.", "notes": ["In the search this charge was never the lowest, at any Fermi level in the gap, so it would be seen only out of equilibrium, as after light or irradiation."], "structure_in_HSE06": {"in_words": "One F lies between the sites, with 1 N at 2.15 Å, 3 Hf at 2.20 to 2.57 Å and 6 O at 2.34 to 2.75 Å. One N lies 0.62 Å from a 3-fold site of O, with 3 Hf at 2.10 to 2.15 Å, 1 F at 2.15 Å and 5 O at 2.44 to 2.71 Å. Those two atoms are 2.15 Å apart.", "atoms_as_element_x_y_z_spin": ["F -0.47 -0.53 0.80 0.08", "N 0.47 0.53 -0.80 0.80", "Hf -0.95 1.61 0.31 0.01", "Hf 1.86 -0.95 -0.21 0.00", "Hf -0.56 -0.49 -2.39 -0.01", "Hf -1.37 -0.52 2.81 0.00", "O -0.35 1.22 2.36 0.00", "O -2.16 -2.06 1.48 0.00", "O 0.69 0.91 -3.20 0.07", "O -2.63 0.55 1.26 0.00", "O 0.83 -2.60 0.48 0.00", "O 1.12 -1.66 -2.06 0.00", "O 3.05 0.59 -1.41 0.02", "O -2.13 0.55 -1.36 0.00", "O 0.33 -1.61 3.13 0.00", "O 0.70 2.82 0.64 0.00", "O -1.62 -2.08 -1.15 0.00", "O 2.55 0.52 1.24 0.00", "Hf -3.19 -0.96 -0.16 0.00"]}, "spin_on_all_atoms_by_element": {"HSE06": {"F": 0.08, "Hf": 0.01, "N": 0.8, "O": 0.11}, "DD-PBE0": {"F": 0.08, "Hf": 0.01, "N": 0.79, "O": 0.12}, "r²SCAN": {"F": 0.09, "Hf": 0.0, "N": 0.78, "O": 0.13}, "PBEsol": {"F": 0.1, "Hf": 0.02, "N": 0.72, "O": 0.16}}, "isotopes": {"¹⁹F": {"I": "1/2", "γ/2π_MHz/T": 40.078, "natural_abundance_percent": 100.0, "tests_on_radicals": {"with s-like spin": {"all_electron_a_in_HSE06_MHz": 999, "VASP's_error_percent": {"HSE06": -1, "r²SCAN": 7, "PBEsol": 0}}, "with pure p spin": {"all_electron_a_in_HSE06_MHz": 153, "VASP's_error_percent": {"HSE06": 32, "r²SCAN": 205, "PBEsol": 59}}, "VASP's_error_in_b_in_HSE06_percent": 1}}, "¹⁴N": {"I": "1", "γ/2π_MHz/T": 3.078, "Q_barn": 0.02044, "natural_abundance_percent": 99.632, "tests_on_radicals": {"with s-like spin": {"all_electron_a_in_HSE06_MHz": 127, "VASP's_error_percent": {"HSE06": 2, "r²SCAN": 13, "PBEsol": 5}}, "with pure p spin": {"all_electron_a_in_HSE06_MHz": 26.2, "VASP's_error_percent": {"HSE06": 6, "r²SCAN": 67, "PBEsol": 22}}, "VASP's_error_in_b_in_HSE06_percent": 3}}, "¹⁷O": {"I": "5/2", "γ/2π_MHz/T": -5.774, "Q_barn": -0.0256, "natural_abundance_percent": 0.038, "tests_on_radicals": {"with s-like spin": {"all_electron_a_in_HSE06_MHz": -275, "VASP's_error_percent": {"HSE06": 3, "r²SCAN": 15, "PBEsol": 6}}, "with pure p spin": {"all_electron_a_in_HSE06_MHz": -58.8, "VASP's_error_percent": {"HSE06": 5, "r²SCAN": 69, "PBEsol": 19}}, "VASP's_error_in_b_in_HSE06_percent": 2}}, "¹⁷⁷Hf": {"I": "7/2", "γ/2π_MHz/T": 1.728, "Q_barn": 3.37, "natural_abundance_percent": 18.6, "tests_on_radicals": {"with pure d spin": "none", "with s-like spin": {"all_electron_a_in_HSE06_MHz": 511, "VASP's_error_percent": {"HSE06": 10, "r²SCAN": 10, "PBEsol": 12}}, "VASP's_error_in_b_in_HSE06_percent": -7}}}, "about_the_shells": "No symmetry was imposed on the runs. The approximate point group has those of the crystal's operations that keep the nearby atoms within 0.07 Å (0.2 Å in a flexible network, if its bonds match), and the main spins and their couplings within 15%, in HSE06 or on a mesh if one was run. Spins and tensors are averaged over it, since the supercell and its k-point often have less symmetry than the defect. Where they split like nuclei by more than that, the group found is too low. A shell is the nuclei of one element that lie about as far from the defect's middle and whose principal values match within about 5% of the largest, by symmetry or by chance. Its values are their mean, and its place, neighbours and axis are those of one of them. Only the defect's own atoms, those with the most spin and the most strongly coupled are given, and none that lies nearly as close to the defect's image in the next cell. The values are for one frozen structure, whose spin can be gathered on fewer atoms than ESR finds. A real centre that hops or tunnels between like distortions shows their average, and one on another of the host's sites may differ.", "approximate_point_group": "C1", "shells": [{"nucleus": "¹⁹F", "count": 1, "role": "the defect's own", "place_Å": "-0.47 -0.53 0.80", "from_the_nearest_atom_with_the_most_spin_Å": 2.15, "neighbours": "1 N at 2.15 Å, 3 Hf at 2.20 to 2.57 Å and 3 O at 2.34 to 2.46 Å", "spin_on_each_atom": {"HSE06": 0.083, "DD-PBE0": 0.084, "r²SCAN": 0.086, "PBEsol": 0.097}, "spin_in_its_sphere_in_HSE06": {"s": 0.006, "p": 0.067}, "isotropic_a_MHz": {"HSE06": 568, "DD-PBE0": 562, "r²SCAN": 577, "PBEsol": 508}, "core's_part_of_a_in_HSE06_MHz": -96.6, "axial_b_MHz": {"HSE06": 149, "DD-PBE0": 150, "r²SCAN": 153, "PBEsol": 168}, "principal_values_in_HSE06_MHz": [866, 421, 417], "axis_of_b_in_HSE06": "-0.46 -0.49 0.74"}, {"nucleus": "¹⁴N", "count": 1, "role": "the defect's own and the one with the most spin in HSE06", "place_Å": "0.47 0.53 -0.80", "neighbours": "3 Hf at 2.10 to 2.15 Å and 1 F at 2.15 Å", "spin_on_each_atom": {"HSE06": 0.797, "DD-PBE0": 0.791, "r²SCAN": 0.783, "PBEsol": 0.722}, "spin_in_its_sphere_in_HSE06": {"s": 0.02, "p": 0.527}, "isotropic_a_MHz": {"HSE06": 26.5, "DD-PBE0": 25.4, "r²SCAN": 50.3, "PBEsol": 21.0}, "core's_part_of_a_in_HSE06_MHz": -38.3, "axial_b_MHz": {"HSE06": 37.6, "DD-PBE0": 37.4, "r²SCAN": 37.7, "PBEsol": 33.9}, "principal_values_in_HSE06_MHz": [102, -11.3, -10.8], "axis_of_b_in_HSE06": "-0.48 -0.52 0.70", "quadrupole_coupling_eQVzz/h_MHz": {"HSE06": 5.4, "DD-PBE0": 5.39, "r²SCAN": 5.29, "PBEsol": 5.07}, "η_in_HSE06": 0.07}, {"nucleus": "¹⁷O", "count": 1, "place_Å": "0.69 0.91 -3.20", "from_the_nearest_atom_with_the_most_spin_Å": 2.44, "neighbours": "3 Hf at 2.04 to 2.09 Å", "spin_on_each_atom": {"HSE06": 0.067, "DD-PBE0": 0.069, "r²SCAN": 0.073, "PBEsol": 0.088}, "spin_in_its_sphere_in_HSE06": {"s": 0.004, "p": 0.057}, "isotropic_a_MHz": {"HSE06": -32.7, "DD-PBE0": -32.2, "r²SCAN": -36.1, "PBEsol": -28.6}, "core's_part_of_a_in_HSE06_MHz": 9.34, "axial_b_MHz": {"HSE06": -11.6, "DD-PBE0": -11.8, "r²SCAN": -12.6, "PBEsol": -14.2}, "principal_values_in_HSE06_MHz": [-55.8, -21.3, -21.0], "axis_of_b_in_HSE06": "-0.09 0.08 0.99", "quadrupole_coupling_eQVzz/h_MHz": {"HSE06": 0.81, "DD-PBE0": 0.77, "r²SCAN": 0.64, "PBEsol": 0.72}, "η_in_HSE06": 0.75}, {"nucleus": "¹⁷O", "count": 1, "place_Å": "3.05 0.59 -1.41", "from_the_nearest_atom_with_the_most_spin_Å": 2.65, "neighbours": "4 Hf at 2.12 to 2.29 Å", "spin_on_each_atom": {"HSE06": 0.021, "DD-PBE0": 0.022, "r²SCAN": 0.023, "PBEsol": 0.026}, "spin_in_its_sphere_in_HSE06": {"s": 0.002, "p": 0.017}, "isotropic_a_MHz": {"HSE06": -13.0, "DD-PBE0": -12.8, "r²SCAN": -14.1, "PBEsol": -11.7}, "core's_part_of_a_in_HSE06_MHz": 2.69, "axial_b_MHz": {"HSE06": -3.73, "DD-PBE0": -3.78, "r²SCAN": -4.06, "PBEsol": -4.25}, "principal_values_in_HSE06_MHz": [-20.5, -9.33, -9.2], "axis_of_b_in_HSE06": "0.99 -0.03 -0.15", "quadrupole_coupling_eQVzz/h_MHz": {"HSE06": -0.86, "DD-PBE0": -0.86, "r²SCAN": -0.84, "PBEsol": -0.87}, "η_in_HSE06": 0.31}, {"nucleus": "¹⁷⁷Hf", "count": 1, "place_Å": "-0.56 -0.49 -2.39", "from_the_nearest_atom_with_the_most_spin_Å": 2.15, "neighbours": "6 O at 2.04 to 2.27 Å and 1 N at 2.15 Å", "spin_on_each_atom": {"HSE06": -0.007, "DD-PBE0": -0.006, "r²SCAN": -0.008, "PBEsol": -0.004}, "spin_in_its_sphere_in_HSE06": {"s": -0.001, "p": -0.001, "d": -0.01}, "isotropic_a_MHz": {"HSE06": -18.4, "DD-PBE0": -18.0, "r²SCAN": -21.0, "PBEsol": -16.1}, "axial_b_MHz": {"HSE06": -0.6, "DD-PBE0": -0.6, "r²SCAN": -0.67, "PBEsol": -0.44}, "principal_values_in_HSE06_MHz": [-19.6, -17.9, -17.7], "axis_of_b_in_HSE06": "0.39 0.67 0.63"}, {"nucleus": "¹⁷⁷Hf", "count": 1, "place_Å": "-0.11 1.63 -4.99", "from_the_nearest_atom_with_the_most_spin_Å": 4.37, "neighbours": "7 O at 2.04 to 2.25 Å", "spin_on_each_atom": {"HSE06": 0.004, "DD-PBE0": 0.004, "r²SCAN": 0.004, "PBEsol": 0.005}, "spin_in_its_sphere_in_HSE06": {"p": 0.001, "d": 0.003}, "isotropic_a_MHz": {"HSE06": 7.63, "DD-PBE0": 7.87, "r²SCAN": 8.4, "PBEsol": 9.19}, "axial_b_MHz": {"HSE06": 1.06, "DD-PBE0": 1.1, "r²SCAN": 1.14, "PBEsol": 1.46}, "principal_values_in_HSE06_MHz": [9.76, 6.59, 6.54], "axis_of_b_in_HSE06": "0.46 -0.47 0.75"}, {"nucleus": "¹⁷⁷Hf", "count": 1, "place_Å": "-0.95 1.61 0.31", "from_the_nearest_atom_with_the_most_spin_Å": 2.1, "neighbours": "6 O at 2.07 to 2.31 Å, 1 N at 2.10 Å and 1 F at 2.25 Å", "spin_on_each_atom": {"HSE06": 0.005, "DD-PBE0": 0.006, "r²SCAN": 0.005, "PBEsol": 0.008}, "spin_in_its_sphere_in_HSE06": {"p": 0.001, "d": 0.004}, "isotropic_a_MHz": {"HSE06": 3.77, "DD-PBE0": 4.22, "r²SCAN": 1.42, "PBEsol": 4.49}, "axial_b_MHz": {"HSE06": 2.32, "DD-PBE0": 2.34, "r²SCAN": 2.26, "PBEsol": 2.26}, "principal_values_in_HSE06_MHz": [8.41, 1.75, 1.14], "axis_of_b_in_HSE06": "-0.57 0.81 0.13"}, {"nucleus": "¹⁷⁷Hf", "count": 1, "place_Å": "-1.37 -0.52 2.81", "from_the_nearest_atom_with_the_most_spin_Å": 4.19, "neighbours": "7 O at 2.05 to 2.31 Å and 1 F at 2.20 Å", "spin_on_each_atom": {"HSE06": 0.004, "DD-PBE0": 0.004, "r²SCAN": 0.005, "PBEsol": 0.006}, "spin_in_its_sphere_in_HSE06": {"d": 0.004}, "isotropic_a_MHz": {"HSE06": 5.11, "DD-PBE0": 5.29, "r²SCAN": 5.5, "PBEsol": 6.53}, "axial_b_MHz": {"HSE06": 0.76, "DD-PBE0": 0.79, "r²SCAN": 0.79, "PBEsol": 1.0}, "principal_values_in_HSE06_MHz": [6.63, 4.43, 4.27], "axis_of_b_in_HSE06": "-0.45 0.02 0.90"}], "agreement_between_methods": {"about": "Each is against HSE06. The overlap is 1 − Σ|s − s′|/Σ(|s| + |s′|) over all atoms, and is 1 where their spins are the same. The counts and the mean are over the shells above that have a principal value of 5 MHz or more in HSE06, and the mean is of the changes' sizes, in the principal value whose axis lies nearest to that of HSE06's largest. DD-PBE0 has nearly HSE06's share of exact exchange in this host, so their agreement is little test.", "DD-PBE0": {"overlap_of_the_atoms'_spins": 0.99, "shells_with_the_same_sign_of_a": "8 of 8", "same_strongest_shell": true, "mean_change_in_the_largest_principal_value_percent": 2}, "r²SCAN": {"overlap_of_the_atoms'_spins": 0.98, "shells_with_the_same_sign_of_a": "8 of 8", "same_strongest_shell": true, "mean_change_in_the_largest_principal_value_percent": 13}, "PBEsol": {"overlap_of_the_atoms'_spins": 0.93, "shells_with_the_same_sign_of_a": "8 of 8", "same_strongest_shell": true, "mean_change_in_the_largest_principal_value_percent": 11}}, "host_crystal": {"space_group": "P2_1/c", "primitive_cell_Å": ["5.1136 0.0000 -0.0068", "0.0000 5.1816 0.0000", "-0.8647 0.0000 5.2237"], "supercell_matrix": [[-1, 2, -1], [1, 2, 1], [2, -1, -1]], "nearest_image_Å": 12.4}, "run_times": ["a rough start in PBEsol or PBEsol+U, an HSE06 relaxation, and the couplings in HSE06 and then in the three other methods, in VASP (145 atoms): 4,750 s on 16 vCPUs (AMD EPYC)."]}